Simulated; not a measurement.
{"formula": "K2SeO4", "space_group": "Fddd", "property": "orbital make-up of the electronic states", "method": {"name": "r²SCAN, with Löwdin's projections of the states", "program": "our DFT code", "known_error": "In our tests on 61 crystals, our DFT code and VASP agreed within 0.05 eV on a centre and 1 point on a share nine times in ten, but another choice of orbitals often changes a share by 10 to 60% of itself, and typically moves a centre by 0.1 eV, or by 0.3 for an early metal's d and 0.7 for a metal's p."}, "notes": ["Our DFT code projects the states on free atoms' orbitals, made orthogonal by Löwdin's method, and our own script averages over energy, so counts and shares are approximate.", "A shell's centre is the mean energy of the middle 80% of its filled states, over all its element's atoms, and its marks are the means around their 10% and 90% points. Its count includes its share of the bonds, so a formally empty shell has one too.", "What a shell has below the lowest energy that is counted, as in the 2s bands of N, O and F, is left out, so its count can be short.", "Energies are from the valence-band top, and states are counted down to −12 eV, or −17 for K 3p. A shell may have gaps between its marks, so its centre is a mean and needn't be a level. Weight in a distant band can pull a mark far out, and the centre too.", "The shares of the highest filled and the lowest empty state are means over any states that are degenerate with them. Those within 0.3 eV can differ, since a flatter band nearby can outweigh that state.", "These states are calculated without spin–orbit coupling, which would split Se 4p.", "The remaining notes are on the crystal's structure and ground state.", "The gap in r²SCAN is typically 20 to 30% too narrow, by our tests."], "caution": "Some of these results are doubtful; see the notes after them.", "structure": {"origin_choice": 2, "cell": {"a": 6.675, "b": 10.933, "c": 14.042}, "sites": [["K", "16f", 0.125, 0.4433, 0.125], ["Se", "8a", 0.125, 0.125, 0.125], ["O", "32h", 0.0178, 0.2859, 0.4412]], "relaxed_in": "r²SCAN", "starting_structure": "a guess, made by putting other elements into another crystal's structure, and relaxing or resizing it with learned potentials"}, "values": {"filled_shells": {"K 3p": {"electrons_per_atom": 6.0, "centre_eV": -10.94, "lower_mark_eV": -11.1, "upper_mark_eV": -10.8}, "Se 4p": {"electrons_per_atom": 1.4, "centre_eV": -4.73, "lower_mark_eV": -4.8, "upper_mark_eV": -4.0}, "O 2p": {"electrons_per_atom": 5.0, "centre_eV": -1.66, "lower_mark_eV": -5.1, "upper_mark_eV": -0.2}}, "shares_within_0.3_eV_of_the_valence_band_top_percent": {"O 2p": 98, "the rest": 2}, "shares_within_0.3_eV_of_the_conduction_band_bottom_percent": {"O 2p": 23, "the rest": 77}, "shares_of_the_highest_filled_state_percent": {"O 2p": 99, "the rest": 1}, "shares_of_the_lowest_empty_state_percent": {"O 2p": 21, "the rest": 79}}, "ground_state": {"method": "r²SCAN", "program": "our DFT code", "energy_above_hull_meV_per_atom": 14, "magnetic_order": "none"}, "notes_on_the_results": {"notes": ["The highest energy at which K 3p holds most of the states is −10.77 eV, and the next band begins 1.80 eV above that.", "The rest of the states lies in shells that aren't named, such as most elements' outer s, or in no orbital, as between the atoms. At the conduction-band bottom it is so large that the named shells are a poor description. Most metals' empty p shells aren't projected on, so their neighbours' counts and shares take in part of that weight.", "The remaining notes are on the crystal's structure and ground state.", "The crystal lies 14 meV per atom above another structure of this formula, a measured one (COD 2106358) in space group Pnma."]}, "run_times": {"this_property": ["Our DFT code, r²SCAN single point with density of states (14 atoms, 5×5×5 k-mesh, 11×11×11 k-mesh for the density of states): 34 s on 16 vCPUs (Intel Xeon)."]}}